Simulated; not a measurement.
{"material": "A free film of tetragonal (P4₂/nmc) Hf0.5Zr0.5O2 with (110) faces, 6 layers of cations thick, at its crystal's own lattice, with 1 × (H2O taken up) on each face of the cell", "series": ["A free film of tetragonal (P4₂/nmc) Hf0.5Zr0.5O2 with (110) faces, 6 layers of cations thick, at its crystal's own lattice, with both faces ended alike. What changes is the ending.", "A free film of a compound in the phase tetragonal (P4₂/nmc) with (110) faces, 6 layers of cations thick, at its crystal's own lattice, with 1 × (H2O taken up) on each face of the cell. What changes is the compound.", "A free film of Hf0.5Zr0.5O2 with faces that come from the fluorite cube's {100}, 6 layers of cations thick, at its crystal's own lattice, with 1 × (H2O taken up) on each face of the cell. What changes is the phase and its face.", "A free film of tetragonal (P4₂/nmc) Hf0.5Zr0.5O2 with (110) faces, 6 layers of cations thick, at its crystal's own lattice, with n × (H2O taken up) on each face of the cell. What changes is the number n."], "method": "Plane-wave PAW DFT in VASP 6.6.1, with static nuclei and a 600 eV cutoff, on a neutral periodic film of Hf6Zr6O26H4 with 14 Å of vacuum and a dipole correction. It was cut from the crystal's r²SCAN+rVV10 structure (indexed on a cell of 3.580, 3.580 and 5.181 Å at 90.0°, 90.0° and 90.0°), with a face of 5.062 × 5.181 Å at 90.0°. Hf and Zr fill alternate planes, which cross the film. Energies are on a 2×2 k-mesh that is shifted off Γ. Levels are on a 2×2 one with Γ, which can miss a band's edge, and so are HSE06's energies, as differences from r²SCAN+rVV10's. One-shot HSE06 is HSE06's energy and levels on r²SCAN+rVV10's orbitals, without self-consistency. There is no vibrational energy, substrate or electrode. The learned potential PET-MAD, with an electrostatic term of ours, relaxed 453 arrangements of a face on 1 cut of the crystal, with the inside held, and then 48 whole films. It also relaxed 20 starts made from the forms that like films take at another thickness or strain, in a smaller cell or in a like compound, or from its own with Hf and Zr exchanged. With steps from PET-MAD, r²SCAN+rVV10 relaxed 10 structures, and this is the lowest that keeps the phase. The others ended +0.01, +0.01, +0.02, -0.31, -0.34, -0.34, -1.37, -1.56 and -2.05 eV from it. No larger cell was searched, and no other phase unless this film or a like one fell into it. Every atom was free, with no symmetry. The other functionals' values are single points on that structure and on its crystal's. By our own marks, a film keeps its phase if at most a twentieth of its middle layers' bonds break, as few are new, and as vectors they lie within 0.3 Å of the crystal's on average, and keep 40% of the differences between their lengths. A bond that moves by over 1.2 Å counts as broken.", "known_errors": ["r²SCAN+rVV10's adsorption energies of water, with no vibrations, against 10 heats measured on oxides' powders: 39% off on average (our mark is 25%), and 10 are too large in size; the changes between them are 59% off (mark 50%), and 26 of 33 go the right way. This missed our marks.", "r²SCAN+rVV10's adsorption energies of water and ammonia, with no vibrations, against 6 from thermal desorption off single faces of TiO2 and MgO: 24% off on average (our mark is 25%), and 5 are too large in size; the changes between them are 40% off (mark 50%), and 6 of 6 go the right way. This met our marks.", "r²SCAN+rVV10's surface energies with water, against 7 measured on powders: 62% off on average (our mark is 25%), and 0 are too large in size; the changes between them are 92% off (mark 50%), and 13 of 17 go the right way. This missed our marks.", "The crystals' ionisation energies in HSE06, one-shot or self-consistent, against 9 from photoemission on oxides and GaN: 7% off on average (our mark is 10%), and 3 are too large in size; the changes between them are 71% off (mark 50%), and 24 of 27 go the right way. This missed our marks.", "A search with twice the effort, from another seed, found a lower form, by over 0.02 J/m², in 3 of 34 films with an ending or moved ions that keep their phase. The largest gain was 0.09 J/m², or 8% of their mean surface energy.", "The records give the forms so found, but a film with no such start may have missed as much.", "With hydrogen on the faces, the levels depend on which of several nearly tied arrangements is lowest. In 33 of our first 94 watered films with several forms, those within 0.1 eV of each other differed by over 0.5 eV in the vacuum's step, and by up to 1.9 eV, or 30% of an ionisation energy.", "In PBEsol, Quantum ESPRESSO's energies for each area differ from VASP's by 1.1% on average, in 82 of our bare films.", "On average over the 306 of our bare Hf0.5Zr0.5O2 films that had both, one-shot HSE06 differs from self-consistent HSE06 by 0.2% in the energy for each area, +0.05 eV (+0.6%) in the ionisation energy and +0.13 eV (+2.4%) in the gap."], "doubts": ["Some of these results are doubtful; see the notes after them."], "thickness_at_the_crystal's_density_nm": 1.52, "r²SCAN+rVV10_phase": "Of the 48 bonds that its middle has as cut, it has broken 0, and it has made 0 new. As vectors they lie 0.14 Å from the crystal's, and have 94% of the differences between their lengths. The coordination there is 6.5. So it keeps its phase. It is only metastable, as another film that was found lies 2.05 eV a cell (171 meV per cation) lower in r²SCAN+rVV10, at the same lattice. Of the 48 bonds that that one's middle has as cut, it has broken 6, and it has made 0 new. As vectors they lie 0.78 Å from the crystal's, and have -43% of the differences between their lengths. The coordination there is 6.7. So it has left its phase, as it was cut. Of the compound's crystals that we calculated, each turned and strained to fit, the nearest to its middle is monoclinic (P2₁/c), with the atoms a root-mean-square 0.14 Å off, and the next is non-polar orthorhombic (Pbcn), at 0.34 Å.", "energies": {"about": "The film's energy over that of its crystal and the gases, for the area of its two faces, so it's their mean. The cell takes up 2 H2O, as free molecules at 0 K.", "surface_energy_J_per_m2": {"r²SCAN+rVV10": 0.913, "r²SCAN": 0.754, "PBEsol": 0.704, "LDA": 0.688, "one-shot HSE06": 0.753, "HSE06": 0.747, "spread_as_percent_of_the_main_value": 25}, "the_compound's_usual_phase": "monoclinic (P2₁/c)", "the_film's_energy_over_that_phase's_crystal_and_the_gases_meV_per_cation": {"r²SCAN+rVV10": 343.9, "r²SCAN": 319.8, "PBEsol": 298.7, "LDA": 272.4, "one-shot HSE06": 331.3, "HSE06": 328.7}, "its_own_crystal's_part_of_that_meV_per_cation": {"r²SCAN+rVV10": 94.9, "r²SCAN": 114.1, "PBEsol": 106.6, "LDA": 84.7, "one-shot HSE06": 125.9, "HSE06": 124.8}, "coverage": "3.81 × (H2O taken up) per nm²", "energy_of_the_change_from_the_bare_film_eV": {"for": "each (H2O taken up)", "r²SCAN+rVV10": -2.095, "r²SCAN": -1.908, "PBEsol": -1.896, "LDA": -2.456, "one-shot HSE06": -1.735, "HSE06": -1.741, "methods_agree_on_the_sign": "yes"}}, "r²SCAN+rVV10_stress": {"about": "The film's stress beyond its crystal's, as the mean of its two faces. It's positive where a face would shrink, and x is along the cell's first axis.", "surface_stress_N_per_m": {"xx": -0.05, "yy": 1.41, "xy": 0.4}}, "levels_eV": {"the_top's_vacuum_over_the_bottom's": {"r²SCAN+rVV10": -0.02, "r²SCAN": -0.02, "PBEsol": -0.03, "LDA": -0.02, "HSE06": -0.02}, "about_the_edges": "Against the vacuum beside each face. The film's own edges are its last filled and first empty levels, wherever in the film they lie. The crystal's edges are those of the bulk, placed by the mean potential at the middle layers' cations, so they leave out surface states and confinement.", "the_film's_own_edges": {"r²SCAN+rVV10": {"top": {"ionisation_energy": 6.76, "electron_affinity": 2.59}, "bottom": {"ionisation_energy": 6.78, "electron_affinity": 2.61}, "gap": 4.16}, "one-shot HSE06": {"top": {"ionisation_energy": 7.53, "electron_affinity": 2.08}, "bottom": {"ionisation_energy": 7.55, "electron_affinity": 2.1}, "gap": 5.45}, "HSE06": {"top": {"ionisation_energy": 7.48, "electron_affinity": 2.19}, "bottom": {"ionisation_energy": 7.5, "electron_affinity": 2.2}, "gap": 5.3}}, "the_crystal's_edges": {"r²SCAN+rVV10": {"top": {"ionisation_energy": 7.18, "electron_affinity": 2.37}, "bottom": {"ionisation_energy": 7.2, "electron_affinity": 2.39}, "gap": 4.81}, "one-shot HSE06": {"top": {"ionisation_energy": 7.89, "electron_affinity": 1.86}, "bottom": {"ionisation_energy": 7.91, "electron_affinity": 1.88}, "gap": 6.03}, "HSE06": {"top": {"ionisation_energy": 7.9, "electron_affinity": 1.97}, "bottom": {"ionisation_energy": 7.92, "electron_affinity": 1.99}, "gap": 5.94}}, "change_in_the_crystal's_ionisation_energy_from_the_bare_film_as_the_faces'_mean": {"r²SCAN+rVV10": -0.98, "one-shot HSE06": -0.97, "HSE06": -0.98, "methods_agree_on_the_sign": "yes"}}, "r²SCAN+rVV10_structure": {"about": "Coordinations are Hoppe's effective ones, with their weighted bond lengths. An anion's charge is Bader's, with its hydrogens'. A face's anions are those down to 1.2 Å under its outer layer of cations.", "space_group_within_0.05_A": "P1", "its_cut_leaves_two_like_faces": true, "the_crystal": {"coordination": 6.7, "bond_A": 2.15, "bader_charge_e": 2.68, "anions": ["8 O on 4 cations at 2.22 Å, -1.34 e"]}, "layers_of_cations_from_the_top": {"coordination": [6.2, 6.7, 6.7, 6.4, 7.0, 6.2], "bond_A": [2.129, 2.151, 2.148, 2.133, 2.165, 2.118], "bader_charge_e": [2.65, 2.67, 2.68, 2.67, 2.67, 2.65]}, "spacings_between_them_A": [2.543, 2.527, 2.57, 2.509, 2.577], "their_changes_from_the_crystal's_percent": [0.4, -0.2, 1.5, -0.9, 1.8], "each_face's_anions_and_any_foreign_ones_inside": {"top": ["1 O on 2 cations at 2.03 Å, -1.26 e", "1 O on 3 cations at 2.13 Å, -1.35 e", "2 OH on 2 cations at 2.17 Å, -0.68 e"], "bottom": ["1 O on 2 cations at 2.01 Å, -1.25 e", "1 O on 3 cations at 2.13 Å, -1.34 e", "2 OH on 2 cations at 2.18 Å, -0.68 e"]}, "cell_A": [[5.062, 0.0, 0.0], [0.0, 5.181, 0.0], [0.0, 0.0, 30.3]], "fractional_positions": {"H": "0.0521 0.5373 0.7689; 0.5207 0.8739 0.7590; 0.8909 0.0143 0.2465; 0.5668 0.5186 0.2311", "O": "0.1477 0.6439 0.7486; 0.6556 0.7612 0.7466; 0.2562 0.1690 0.7437; 0.6937 0.1802 0.6836; 0.2400 0.7603 0.6692; 0.7292 0.6782 0.6640; 0.2096 0.2598 0.6616; 0.7476 0.2757 0.5901; 0.2536 0.6932 0.5837; 0.7493 0.7833 0.5829; 0.2670 0.1848 0.5805; 0.7359 0.1881 0.5046; 0.7542 0.6780 0.5013; 0.2427 0.3062 0.5005; 0.2464 0.7966 0.4969; 0.7591 0.8021 0.4207; 0.2591 0.2197 0.4181; 0.7645 0.2964 0.4169; 0.2427 0.7259 0.4101; 0.7275 0.7452 0.3404; 0.2323 0.3366 0.3377; 0.7386 0.2524 0.3310; 0.2013 0.8381 0.3161; 0.7665 0.8814 0.2563; 0.1569 0.2810 0.2550; 0.6467 0.4090 0.2528", "Zr": "0.9925 0.9596 0.7123; 0.5003 0.9850 0.6285; 0.0055 0.9864 0.5418; 0.5012 0.0084 0.4591; 0.9926 0.0155 0.3722; 0.4462 0.1081 0.2874", "Hf": "0.4364 0.4686 0.7080; 0.9962 0.5070 0.6239; 0.5100 0.4766 0.5438; 0.0165 0.5176 0.4569; 0.5150 0.5036 0.3782; 0.9531 0.5396 0.2929"}}, "notes_on_the_results": {"doubts": ["Any faces with which it leaves its phase are passed over, so its faces needn't be those that it has at other thicknesses.", "The bare film that its change counts from is only metastable, 0.64 J/m² over one that has left the phase, in r²SCAN+rVV10.", "No barrier towards the lower film was calculated, so this one may only rest on a shoulder on the way there."]}, "run_times": ["a crystal's r²SCAN+rVV10 relaxation in VASP, with steps from PET-MAD, 5 runs (12 to 24 atoms): 246 to 776 s each on 16 vCPUs (AMD EPYC, Intel Xeon).", "a search of the faces with the learned potential PET-MAD, 5 runs (36 to 42 atoms): 218 to 513 s each on 16 vCPUs (AMD EPYC, Intel Xeon).", "a film's r²SCAN+rVV10 relaxation in VASP, with steps from PET-MAD, 15 runs (36 to 42 atoms): 362 to 2,262 s each on 16 vCPUs (AMD EPYC, Intel Xeon).", "relaxations with the learned potential PET-MAD, 8 runs (36 to 42 atoms): 47 to 128 s each on 8 vCPUs (AMD EPYC, Intel Xeon).", "a film's single points in VASP, in r²SCAN+rVV10, r²SCAN, PBEsol and the LDA, with Bader's charges by critic2, 2 runs (36 to 42 atoms): 572 to 873 s each on 16 vCPUs (AMD EPYC).", "a film's one-shot HSE06 single point in VASP, after one in r²SCAN+rVV10, 2 runs (36 to 42 atoms): 319 to 653 s each on 16 vCPUs (AMD EPYC, Intel Xeon).", "a film's HSE06 single point in VASP, after one in r²SCAN+rVV10, 2 runs (36 to 42 atoms): 2,012 to 3,234 s each on 32 vCPUs (AMD EPYC).", "a crystal's single points in VASP, in r²SCAN+rVV10, r²SCAN, PBEsol and the LDA, with Bader's charges by critic2 (12 atoms): 136 s on 8 vCPUs (Intel Xeon).", "a crystal's one-shot HSE06 single point in VASP, after one in r²SCAN+rVV10, 3 runs (12 atoms): 97 to 210 s each on 8 vCPUs (AMD EPYC).", "a crystal's HSE06 single point in VASP, after one in r²SCAN+rVV10 (12 atoms): 750 s on 16 vCPUs (AMD EPYC).", "a crystal's single points in VASP, in r²SCAN+rVV10, r²SCAN, PBEsol and the LDA, with Bader's charges by critic2, 2 runs (12 atoms): 192 to 322 s each on 16 vCPUs (AMD EPYC).", "a crystal's HSE06 single point in VASP, after one in r²SCAN+rVV10, 2 runs (12 atoms): 929 to 1,123 s each on 32 vCPUs (AMD EPYC).", "a molecule's r²SCAN+rVV10 relaxation in VASP, and its single points in the other functionals (3 atoms): 457 s on 16 vCPUs (AMD EPYC)."]}